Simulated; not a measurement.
{"formula": "Al2GeTe", "space_group": "I-42d", "property": "piezoelectric response", "method": {"name": "r²SCAN+rVV10, from the Berry phases and stresses of strained cells, the Born charges and the vibrations at Γ, at 0 K, with the response to a field in r²SCAN", "program": "dft", "known_error": "In our tests of r²SCAN on three crystals like wurtzite, d₃₃ was 2 to 20% from the measured one, and a soft crystal's coefficients, or those whose electrons' and atoms' parts largely cancel, can be much further off."}, "notes": ["The coefficients are the independent ones of one domain, in Voigt's notation, with x along a and y in the plane of a and b. e is for a held strain, and d for a free crystal.", "The values leave out spin–orbit coupling.", "The remaining notes are on the crystal's structure and ground state.", "The gap in r²SCAN+rVV10 is typically 20 to 30% too narrow, by our tests.", "With spin–orbit coupling a gap in r²SCAN+rVV10 is usually too narrow, so it needn't be nearer the real one than the gap without."], "caution": "Some of these results are doubtful; see the notes after them.", "structure": {"cell": {"a": 5.963, "c": 11.924}, "sites": [["Al", "8d", 0.207, 0.25, 0.125], ["Ge", "4a", 0, 0, 0], ["Te", "4b", 0, 0, 0.5]], "relaxed_in": "r²SCAN+rVV10", "starting_structure": "a calculated one from the Alexandria database"}, "values": {"largest_longitudinal_e_C_per_m2": 0.21, "largest_longitudinal_d_pC_per_N": 2.6, "largest_shear_d_pC_per_N": 4.5, "size_of_hydrostatic_d_pC_per_N": 0.0, "largest_longitudinal_g_mV_m_per_N": 23.3, "largest_thickness_coupling_k2_percent": 0.4, "largest_shear_thickness_coupling_k2_percent": 0.8, "largest_clamped_film_e31f_C_per_m2": 0.19, "largest_harvesting_figure_GPa": 0.3, "e_C_per_m2": {"e14": 0.18, "e36": 0.19}, "d_pC_per_N": {"d14": 4.4, "d36": 4.5}, "elastic_constants_GPa": {"C11": 86.3, "C12": 43.0, "C13": 42.3, "C33": 89.9, "C44": 41.5, "C66": 42.1}}, "ground_state": {"method": "r²SCAN+rVV10", "program": "dft", "energy_above_hull_meV_per_atom": 0, "magnetic_order": "none"}, "notes_on_the_results": {"notes": ["The longitudinal e is largest in size along (x, y, z) = (0.58, 0.58, 0.58), at +0.21 C/m². Of that, +0.78 comes from the electrons with the atoms held, and −0.57 from the atoms' shifts.", "A plate's most nearly longitudinal thickness vibration has a coupling k² of up to 0.4%, with the plate's normal along (x, y, z) = (0.58, 0.58, 0.58). Along it, the static permittivity with the cell held is 12.3, and the stiffness against stretching is 113 GPa. A shear thickness vibration's k² is up to 0.8%, with the normal along (x, y, z) = (0.70, 0.00, 0.71). Its motion is along (x, y, z) = (0.00, 1.00, 0.00), with an e of 0.19 C/m² in size and a stiffness at zero field of 41.8 GPa. The static permittivity along that normal is 12.2.", "In a film that its substrate holds in the plane, the transverse coefficient e₃₁,f, which is the charge on its faces for a stretch in the plane, is up to 0.19 C/m² in size, with the film's normal along c. With that normal, e₃₁,f is −0.19 C/m² for a stretch along (x, y, z) = (0.71, −0.71, 0.00), against +0.19 for one across that. Of the −0.19, −0.67 comes from the electrons with the atoms held, and +0.48 from the atoms' shifts, to which the vibration at 390 cm⁻¹ (75% Al and 25% Ge, by kinetic energy) gives +0.28. The harvesting figure e₃₁,f²/ε is up to 0.3 GPa, with the normal along c, where the film's relative permittivity is 11.9.", "In size, the largest longitudinal d is 2.6 pC/N, along (x, y, z) = (0.58, 0.58, 0.58). The largest voltage coefficient g of a plate with electrodes on its faces, which is d over the free crystal's permittivity, both along its normal, is 23.3 mV m/N, along (x, y, z) = (0.57, 0.57, 0.58). The largest shear coefficient of any cut is 4.5 pC/N in size, with the field along c, and the shear in the plane normal to the field. The crystal isn't polar, so an equal pressure on all sides gives no polarisation.", "The electrons' and the atoms' parts largely cancel, so e and the figures that follow from it are rough."]}, "run_times": {"this_property": ["r²SCAN+rVV10 finite-difference Γ-point phonons with their ground state (8 atoms, 147 k-points): 5 s on one H100 GPU.", "r²SCAN DFPT permittivity and Born charges with their ground state (8 atoms, 147 k-points, further k-points of its own for the field's response): 36 s on 4 vCPUs (AMD EPYC 9R45).", "r²SCAN+rVV10 single point with Berry-phase polarisation, 5 runs (8 atoms, 6×6×6 k-mesh): 39 to 76 s each on 4 vCPUs, summing to 4.7 min.", "Together these used 21 vCPU-minutes and 5 s of an H100."]}}